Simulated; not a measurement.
{"formula": "Rb2CuCl4", "space_group": "Cmce", "property": "relaxed structure and ground state", "method": {"name": "r²SCAN0", "program": "dft", "in_general": "The crystal is relaxed with density functional theory in a plane-wave PAW code, using r²SCAN0, a hybrid of r²SCAN with a quarter of exact exchange, with spin. DFT starts from a learned potential's guess (PET-MAD or PET-OMat) where that lies near the starting structure, and from the starting structure too where the guess goes far. A few collinear magnetic orders are tried wherever a moment survives, and the relaxation keeps the starting symmetry unless such an order lowers it. All this is at 0 K, for perfectly ordered crystals, without zero-point energy, spin–orbit coupling, a Hubbard U or long-range dispersion forces. Here r²SCAN relaxes each crystal first and searches its magnetic orders. r²SCAN0 then relaxes it again on a coarser k-mesh, and its energy is corrected to the usual mesh by the change that r²SCAN shows between the two. In HSE06, where we tested it, that leaves an error of about 2 meV per atom in an insulator, and up to 20 in a metal. Where both functionals give a crystal no moments and a gap of over 0.15 eV, and r²SCAN shows that the coarser mesh displaces its structure, that is corrected in the same way."}, "values": {"volume_Å3_per_atom": 28.62, "density_g_per_cm3": 3.12, "formation_energy_eV_per_atom": -1.715, "band_gap_eV": 4.05, "least_direct_gap_eV": 4.48, "magnetic_order": "ferromagnetic", "net_spin_moment_μB_per_formula_unit": 1.0, "largest_atomic_spin_moment_μB": 0.71}, "structure": {"cell": {"a": 15.626, "b": 7.162, "c": 7.162}, "sites": [["Rb", "8d", 0.3611, 0, 0], ["Cu", "4a", 0, 0, 0], ["Cl", "8d", 0.1505, 0, 0], ["Cl", "8f", 0, 0.2239, 0.2239]], "relaxed_in": "r²SCAN0", "starting_structure": "a measured one from the Crystallography Open Database", "before_relaxation": {"space_group": "Cmce", "cell": {"a": 15.534, "b": 7.197, "c": 7.187}, "sites": [["Rb", "8d", 0.3584, 0, 0], ["Cu", "4a", 0, 0, 0], ["Cl", "8d", 0.1496, 0, 0], ["Cl", "8f", 0, 0.234, 0.232]]}}, "measured": ["Measured at an unlisted temperature: a = 15.534 Å, b = 7.197 Å and c = 7.187 Å (Witteveen et al., Materials Research Bulletin 9, 345, 1974; COD 1528214). The relaxed volume is 0.2% smaller. In the measured cell, the relaxed fractional coordinates put every atom within 0.10 Å of its measured place."], "notes_on_the_results": {"notes": ["Relaxed Rb₂CuCl₄: space group Cmce, 14 atoms in the primitive cell, 28.62 Å³ per atom, 3.12 g/cm³", "Neighbours: Rb has 9 Cl (1 at 3.29, 4 at 3.35 and 4 at 3.59 Å). Cu has 6 Cl (2 at 2.27, 2 at 2.35 and 2 at 2.80 Å) [CuCl₆ octahedron, uneven bonds]. Cl1 has 1 Cu at 2.35 Å and 5 Rb (1 at 3.29 and 4 at 3.59 Å). Cl2 has 2 Cu at 2.27 and 2.80 Å (180° apart) and 4 Rb at 3.35 Å.", "Formation energy: −1.715 eV per atom, from bcc Rb (space group Im-3m), fcc Cu (space group Fm-3m) and Cl₂ molecules.", "Magnetism: undecided, since r²SCAN0 can't rank its best parallel and opposed orders. The results here are for the one that is ferromagnetic, with a net moment of 1.00 μB per formula unit (μ₀M = 0.058 T). The pairs that Cl bridges at over 140° are Cu–Cl–Cu at 5.06 Å (180°). The moments within atomic spheres, whose radii are about 0.4 of each atom's shortest bond and so grow with it, are Cu 0.71, Cl1 0.07, Cl2 0.06 μB. r²SCAN searched the magnetic orders from nine collinear starts, and its best with opposed spins was then relaxed in r²SCAN0 too. In r²SCAN0 that lies within 0.1 meV per Cu of parallel spins, which is too little to rank them. In r²SCAN itself, the best order with opposed spins lies 0.2 meV per Cu below parallel spins.", "r²SCAN had relaxed the crystal to 28.59 Å³ per atom.", "Band gap (r²SCAN0): 4.05 eV, from the top of the valence bands at the zone-boundary point k = (1, 0, 0) in the majority spin to the bottom of the conduction bands at a point near k = (0, 0.53, 0) in the other. The least direct gap within one spin is 4.48 eV, at the zone-boundary point k = (1, 0, 0). On this structure r²SCAN's gap is 0.85 eV, and its least direct gap within one spin is 1.37 eV. Here k is in the reciprocal axes of the conventional cell."]}, "run_times": {"this_calculation": ["r²SCAN single point, 8 runs: from 6 s (14 atoms, 36 k-points, light settings) to 18 s (14 atoms, 48 k-points, spin-polarised, light settings) on 4 vCPUs (AMD EPYC), summing to 1.7 min.", "r²SCAN single point, 11 runs (spin-polarised): from 8 s (28 atoms, 18 k-points, light settings) to 15 s (28 atoms, 60 k-points) on 16 vCPUs, summing to 2.2 min.", "r²SCAN relaxation (14 atoms, 75 k-points, spin-polarised, 8 steps): 25 s on 16 vCPUs (Intel Xeon).", "r²SCAN0 single point, 2 runs (14 atoms, spin-polarised): 28 s (3×3×3 k-mesh) and 40 s (24 k-points) on 16 vCPUs (AMD EPYC).", "r²SCAN0 single point (28 atoms, 12 k-points, spin-polarised): 61 s on 32 vCPUs (Intel Xeon).", "PBEsol+U single point, 4 runs (spin-polarised): from 6 s (14 atoms, 6 k-points) to 14 s (28 atoms, 4 k-points) on 4 vCPUs, summing to 36 s.", "PBEsol+U search for the lowest filling of the orbitals, 2 runs (spin-polarised, light settings): 10 s (28 atoms, 4 k-points) and 41 s (14 atoms, 6 k-points) on 4 vCPUs.", "r²SCAN0 single point (14 atoms, 24 k-points, spin-polarised): 4.2 min on 16 vCPUs (AMD EPYC).", "r²SCAN0 single point (28 atoms, 12 k-points, spin-polarised): 6.5 min on 32 vCPUs (AMD EPYC).", "r²SCAN0 relaxation (28 atoms, 12 k-points, spin-polarised, 3 steps): 68 s on 32 vCPUs (AMD EPYC).", "r²SCAN0 relaxation (14 atoms, 24 k-points, spin-polarised, 3 steps): 73 s on 16 vCPUs (AMD EPYC).", "r²SCAN single point with band energies, 4 runs (14 atoms, 120 k-points, spin-polarised): from 10 s (bands at 15 k-points) to 19 s (bands at 7 k-points) on 16 vCPUs (AMD EPYC), summing to 55 s.", "r²SCAN0 single point with band energies (14 atoms, 3×3×3 k-mesh, bands at 6 k-points, spin-polarised): 57 s on 16 vCPUs (AMD EPYC).", "Together these used 7.8 vCPU-hours."]}}